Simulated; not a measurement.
{"step": "AlH2Cl* → AlHCl* + H*", "face": "θ-CuAl₂(001)", "about": "Part of a network of reactions for the thermal atomic layer deposition of CuAl2 on itself. The slab was cut from the crystal at rev-vdW-DF2's lattice (a = 6.044, c = 4.870 Å), and is 7.1 Å thick, with its lowest 55% of atoms held and Al outermost. In rev-vdW-DF2 it had the lowest surface energy of 29 endings of 9 low-index faces that aren't polar, each in its smallest cell, at chemical potentials midway between those of the film's equilibria with its two neighbouring solids. In rev-vdW-DF2's tests of this slab with Cl, CO and an adatom, a finer k-mesh than the energies' moved an energy of adsorption by up to 0.07 eV (5.8%), a wider cell (where the site was the same) by 0.02 eV (1.8%), and more held layers by 0.10 eV (8.0%), where the percentages are of those energies' mean size. The film is taken to be this form of the crystal, though it may grow in another, or be amorphous.", "method": "Plane-wave PAW DFT in our DFT code. rev-vdW-DF2 made the structures and vibrations, from starts that learned potentials proposed, and r²SCAN+rVV10, optB88-vdW and RPBE are single points on those structures. optB88-vdW is close kin to rev-vdW-DF2, so their agreement shows little, and RPBE has no dispersion, so it binds large fragments too weakly. A star marks what is adsorbed. Each fragment is alone in its cell on a clean face, where a film that grows is crowded and rough. Energies are electronic, with no zero-point energy unless they say so. The slab is Al64Cu24, with its lowest 48 atoms held, in a cell of 1.46 nm² by 25 Å, with a dipole correction. Its k-mesh is 3×3 for structures and 3×3 for energies, which are extrapolated from a Gaussian smearing of 0.2 eV. Each energy had a search for lower electronic states. rev-vdW-DF2's also tested for a magnet, and the other methods have spin only where it found one. Wavenumbers are with the slab held still, so by the reduced mass the stretch of a bond to one of its atoms is too low, by up to about half where that atom is much the lighter. Reactants and products are each at their lowest found, and apart, from runs that aren't among those timed here. Free molecules and solids were relaxed in rev-vdW-DF2 too, in cells and meshes of their own, and each method has one cutoff for them and the slab. Atoms count as bonded within 1.22 times the sum of their covalent radii plus 0.1 Å, and hollows of different stacking aren't told apart.", "search": "The learned potential PET-MAD began 18 scans and 40 guesses with the bonds half made, and refined the lowest, which it also tried at 24 other places. Another learned potential climbed from 32 copies of the lowest tops. DFT tried 3 of the lowest paths, and a lower one may exist. Moves between sites and conformers are taken to be faster than the step. One calculator jumped between all these structures, which is the likely cause of any warning on its trajectory's energy.", "known_errors": ["Against 15 barriers of small molecules on Ru, Rh, Ir and NiAl, derived from measurements (three are those of functionals that match molecular beams, one of them RPBE), the mean absolute error was 0.41 eV (46% of the mean size) in rev-vdW-DF2, 0.50 (55%) in r²SCAN+rVV10, 0.35 (39%) in optB88-vdW and 0.16 (18%) in RPBE. On average rev-vdW-DF2 put the 7 from the gas 0.56 eV (77%) too low, the 5 splittings on the surface 0.29 eV (31%) too low and the 3 recombinations 0.28 eV (22%) too high. In rev-vdW-DF2, 29 differences between them of over 0.2 eV (0.87 on average) were 58% off, and 86% had the right sign. So rev-vdW-DF2 missed our pass mark (0.2 eV and 25%, with differences under 50% off and 85% right in sign). RPBE met it. Trends between faces are barely tested. No measured case had a halogen, a precursor or a large ligand, or was on Mo or a silicide.", "In all 26 whole reactions that were checked against tabulated enthalpies (of metal halides, carbonyls and RuO₄), all four methods put the way from the gaseous precursor to the film too far uphill, by a mean 1.6 to 1.9 eV a molecule (47% to 57% of the mean size). Their spread doesn't show this error, and how it's shared among the steps is unknown.", "A random 162 steps were searched again on PET-MAD alone, about three times as hard and from another seed. In rev-vdW-DF2 its top was over 0.1 eV lower (about 14% of a typical barrier) in 24, and that much higher in 11. Only 10 of the lower ones were converged saddles that lead to the products, and those were at most 0.5 eV lower.", "As a test of the program alone, VASP made r²SCAN+rVV10 single points on the same structures for 1099 steps of smaller fragments without spin. Its barriers differed from our DFT code's by a mean 0.004 eV (0.6% of their mean size), and by at most 0.03."], "outcome": "The top is a saddle that was converged on DFT's forces, with a negative curvature along its mode. DFT relaxations from its two sides gave the structures before and after it. Those could stop at 0.05 eV/Å, so either may be a shelf and no true minimum.", "top_above_the_reactants_eV": {"rev-vdW-DF2": 0.38, "r²SCAN+rVV10": 0.6, "optB88-vdW": 0.32, "RPBE": 0.24, "range": "0.36 eV, 94% of their mean size (0.28 eV without RPBE)"}, "top_above_the_free_molecule_eV": {"rev-vdW-DF2": -1.39, "r²SCAN+rVV10": -1.48, "optB88-vdW": -1.41, "RPBE": -1.06, "range": "0.42 eV, 31% of their mean size (0.09 eV without RPBE)", "signs": "agree"}, "reaction_energy_eV": {"rev-vdW-DF2": 0.16, "r²SCAN+rVV10": 0.35, "optB88-vdW": 0.03, "RPBE": 0.02, "range": "0.33 eV, 236% of their mean size (0.32 eV without RPBE)", "signs": "too near zero to tell"}, "rates": {"about": "By transition-state theory, at kT/h over the highest in free energy of the top and the two sides, with no tunnelling, diffusion or count of equivalent paths. Where two fragments meet, a constant is per site, and is to be multiplied by both coverages. The adsorbate's atoms vibrate harmonically on a rigid slab, with imaginary modes and those under 50 cm⁻¹ raised to that, which understates the entropy of what is loosely bound.", "°C": [200, 300, 400], "forward": {"rev-vdW-DF2_zero_point_change_to_the_top_eV": -0.05, "rev-vdW-DF2_prefactor_over_the_top_at_300_°C_per_s": "6.6e+12", "log10_rate_constant_per_s": {"rev-vdW-DF2": [9.2, 9.9, 10.4], "r²SCAN+rVV10": [6.9, 8.0, 8.7], "optB88-vdW": [9.9, 10.4, 10.8], "RPBE": [10.7, 11.1, 11.4], "range": [3.8, 3.1, 2.7], "range_without_RPBE": [3.0, 2.4, 2.1]}}, "backward": {"rev-vdW-DF2_zero_point_change_to_the_top_eV": -0.02, "rev-vdW-DF2_prefactor_over_the_top_at_300_°C_per_s": "3.9e+12", "log10_rate_constant_per_s": {"rev-vdW-DF2": [10.4, 10.8, 11.1], "r²SCAN+rVV10": [10.1, 10.5, 10.8], "optB88-vdW": [9.6, 10.1, 10.5], "RPBE": [10.3, 10.7, 11.0], "range": [0.8, 0.7, 0.6], "range_without_RPBE": [0.8, 0.7, 0.6]}}, "from_the_gas": {"about": "Of an ideal gas that is trapped at every collision, and then either leaves or takes this step, on 15 sites a nm².", "collisions_per_site_and_s_at_10_Pa": [10000.0, 9100.0, 8400.0], "log10_chance_per_collision": {"rev-vdW-DF2": [0.0, 0.0, 0.0], "r²SCAN+rVV10": [0.0, 0.0, 0.0], "optB88-vdW": [0.0, 0.0, 0.0], "RPBE": [0.0, 0.0, 0.0], "range": [0.0, 0.0, 0.0], "range_without_RPBE": [0.0, 0.0, 0.0]}}}, "in_rev-vdW-DF2": {"apart": {"AlH2Cl*": "Al to 4 Al and 1 Cu; H to 1 Al (×2)", "AlHCl*": "Al to 3 Al; H to 1 Al", "H*": "H to 1 Al"}, "along_the_path": {"before": {"eV_against_the_top_on_the_structures_mesh": -0.36, "parting_Al1–H3_Å": 1.71, "bonded": "Al to 3 Al; H to 1 Al (×2)"}, "top": {"eV_against_the_top_on_the_structures_mesh": 0.0, "parting_Al1–H3_Å": 2.34, "bonded": "Al to 3 Al; H to 1 Al (×2)"}, "after": {"eV_against_the_top_on_the_structures_mesh": -0.08, "parting_Al1–H3_Å": 3.12, "bonded": "Al to 3 Al; H to 1 Al (×2)"}}, "at_the_top": {"bonds_to_the_slab_Å": {"Al1–Al(s)": [2.62, 2.68, 2.79], "H3–Al(s)": [1.67], "H4–Al(s)": [1.75]}, "own_bonds_Å": {"Al1–Cl2": 2.12, "Al1–H4": 1.74}, "bader_charge_e": -1.22, "bader_charges_e": {"Al1": 1.15, "Cl2": -0.81, "H3": -0.71, "H4": -0.85}, "work_function_eV": {"clean": 4.06, "with_it": 4.65}, "largest_move_of_a_slab_atom_Å": 0.52, "wavenumbers_cm-1": "118i 43 53 148 190 385 467 518 594 1221 1276 1475", "structure_Å": "Al1 0.00 0.00 2.15; Cl2 -0.40 -0.19 4.22; H3 -1.64 1.64 1.87; H4 0.92 1.45 1.85; Al(s) -1.23 -0.63 -0.09; Al(s) 0.85 1.51 0.10; Al(s) 1.51 -1.57 0.41; Al(s) -2.18 2.18 0.39"}}, "notes": ["No barrier was sought between the gas and its adsorbed state."], "run_times": ["a search for a fragment's poses with the learned potential PET-MAD (92 atoms): 219 s on 16 vCPUs (AMD EPYC).", "a search for a step's saddles with the learned potential PET-MAD (92 atoms): 929 s on 16 vCPUs (AMD EPYC).", "rev-vdW-DF2 search for a saddle and its ends in our DFT code, with the learned potential PET-MAD choosing the steps (92 atoms): 819 s on 16 vCPUs (AMD EPYC).", "rev-vdW-DF2 relaxation of a slab in our DFT code (88 atoms): 45 s on 16 vCPUs (AMD EPYC).", "rev-vdW-DF2 single point on a slab in our DFT code, with a search for lower electronic states, 3 runs (88 to 92 atoms): 29 to 261 s each on 16 vCPUs (AMD EPYC).", "r²SCAN+rVV10 single point on a slab in our DFT code, with a search for lower electronic states, 2 runs (88 to 92 atoms): 112 to 160 s each on 16 vCPUs (AMD EPYC).", "optB88-vdW single point on a slab in our DFT code, with a search for lower electronic states, 2 runs (88 to 92 atoms): 32 to 50 s each on 16 vCPUs (AMD EPYC).", "RPBE single point on a slab in our DFT code, with a search for lower electronic states, 2 runs (88 to 92 atoms): 34 to 48 s each on 16 vCPUs (AMD EPYC).", "searches for saddles and their ends with a learned potential, and not DFT (92 atoms): 12 s on one shared H100.", "rev-vdW-DF2 force constants of an adsorbate by finite differences in our DFT code (92 atoms): 579 s on 16 vCPUs (AMD EPYC)."]}